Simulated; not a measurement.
{"formula": "Rb2Pb2TeO6", "space_group": "C2/m", "property": "band gap", "method": {"name": "HSE06, without phonons or spin–orbit coupling, but for the values that name the coupling", "program": "dft", "known_error": "In our tests on 56 compounds of Tl, Pb or Bi, HSE06 without spin–orbit coupling missed the measured gap by 0.5 eV on average, and was usually too wide."}, "notes": ["The change that spin–orbit coupling makes to the gap is from HSE06 made self-consistent with it.", "In our tests on 16 gaps under 4 eV, HSE06 with the coupling was 0.2 eV narrower than measured on average, and it can be 1 eV narrower in an ionic crystal.", "Coordinates of k are in the reciprocal axes of the conventional cell."], "structure": {"cell": {"a": 6.571, "b": 10.051, "c": 6.825, "beta": 108.14}, "sites": [["Rb", "4g", 0, 0.1854, 0], ["Pb", "4h", 0, 0.3362, 0.5], ["Te", "2c", 0, 0, 0.5], ["O", "4i", 0.1642, 0, 0.3126], ["O", "8j", 0.1856, 0.1425, 0.6636]], "relaxed_in": "r²SCAN", "starting_structure": "a calculated one from the Alexandria database"}, "values": {"band_gap_eV": 2.59, "gap_type": "direct", "valence_top_at": "zone-boundary point k = (0, 0, 0.5)", "conduction_bottom_at": "zone-boundary point k = (0, 0, 0.5)", "least_direct_gap_eV": 2.59, "band_gap_with_spin_orbit_eV": 2.43, "least_direct_gap_with_spin_orbit_eV": 2.43}, "ground_state": {"method": "r²SCAN", "program": "dft", "energy_above_hull_meV_per_atom": 66, "band_gap_eV": 1.92, "band_gap_with_spin_orbit_eV": 1.76, "magnetic_order": "none"}, "run_times": {"this_property": ["HSE06 single point with band energies, 2 runs (11 atoms): 6 s (3×3×3 k-mesh, bands at 1 k-point) and 15 s (45 k-points, bands at 6 k-points) on 16 vCPUs.", "HSE06+SOC single point with band energies (11 atoms, 3×3×3 k-mesh, bands at 1 k-point): 72 s on 16 vCPUs (Intel Xeon).", "Together these used 25 vCPU-minutes."]}}